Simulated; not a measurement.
{"formula": "C5H8NO8PSr2", "space_group": "P-1", "property": "spin–orbit splittings at the band edges", "method": {"name": "r²SCAN with spin–orbit coupling", "program": "dft", "known_error": "In our tests on 11 semiconductors with no atom heavier than tellurium, r²SCAN's split-off energies were typically 5% under the measured ones (in Carrier and Wei, arXiv:cond-mat/0403409), while its gaps are usually too narrow, and its spin splittings have had only one test against measurement (Sakano et al., arXiv:1205.3005)."}, "notes": ["The bands, and so the gap, were made self-consistent with spin–orbit coupling, with no atom moved.", "The crystal has an inversion, which with time reversal keeps every level twofold, so no band's spins are split.", "Coordinates of k are in the reciprocal axes of the conventional cell.", "The remaining notes are on the crystal's structure and ground state.", "The gap in r²SCAN+rVV10 is typically 20 to 30% too narrow, by our tests."], "structure": {"cell": {"a": 6.816, "b": 7.151, "c": 11.318, "alpha": 95.36, "beta": 103.65, "gamma": 95.05}, "sites": [["Sr", "2i", 0.0421, 0.1518, 0.3569], ["Sr", "2i", 0.3037, 0.6655, 0.4197], ["C", "2i", 0.2289, 0.4062, 0.1359], ["C", "2i", 0.293, 0.6045, 0.1083], ["C", "2i", 0.3611, 0.3835, 0.7813], ["C", "2i", 0.4853, 0.9109, 0.1976], ["C", "2i", 0.49, 0.9698, 0.6794], ["P", "2i", 0.1879, 0.3648, 0.6308], ["O", "2i", 0.048, 0.1769, 0.596], ["O", "2i", 0.0508, 0.9817, 0.8645], ["O", "2i", 0.0564, 0.5237, 0.6389], ["O", "2i", 0.1507, 0.2849, 0.0449], ["O", "2i", 0.2511, 0.3771, 0.246], ["O", "2i", 0.3209, 0.3822, 0.539], ["O", "2i", 0.3368, 0.851, 0.6377], ["O", "2i", 0.3677, 1.0015, 0.3734], ["N", "2i", 0.4515, 0.7078, 0.2091], ["H", "2i", 0.0221, 0.1106, 0.096], ["H", "2i", 0.1002, 0.0929, 0.9238], ["H", "2i", 0.1567, 0.6782, 0.0943], ["H", "2i", 0.2786, 0.342, 0.8492], ["H", "2i", 0.3379, 0.5934, 0.021], ["H", "2i", 0.3501, 0.9526, 0.1369], ["H", "2i", 0.3849, 0.0556, 0.8409], ["H", "2i", 0.4034, 0.5363, 0.8008]], "relaxed_in": "r²SCAN+rVV10", "starting_structure": "a measured one from the Crystallography Open Database"}, "values": {"r²SCAN_gap_without_the_coupling_eV": 4.68, "r²SCAN_gap_with_the_coupling_eV": 4.68, "valence_top_at": "Γ", "conduction_bottom_at": "zone-boundary point k = (0.5, −0.5, 0)", "valence_spin_splitting_meV": 0, "valence_spin_splitting_coefficient_α_eV_Å": 0, "conduction_spin_splitting_meV": 0, "conduction_spin_splitting_coefficient_α_eV_Å": 0}, "ground_state": {"method": "r²SCAN+rVV10", "program": "dft", "energy_above_hull_meV_per_atom": 146, "magnetic_order": "none"}, "notes_on_the_results": {"notes": ["Without the coupling, neither edge is a threefold level that lies clear of the other bands, so no split-off energy is given."]}, "run_times": {"this_property": ["r²SCAN single point, 2 runs (50 atoms): 11 s (24 k-points) and 26 s (80 k-points) on 16 vCPUs (AMD EPYC).", "r²SCAN single point with band energies, 2 runs (50 atoms, 24 k-points): 20 s (bands at 30 k-points) and 28 s (bands at 81 k-points) on 16 vCPUs (AMD EPYC).", "r²SCAN+SOC single point with band energies (50 atoms, 24 k-points, with a search for the band edges over many further k-points): 35 s on 16 vCPUs (AMD EPYC).", "Together these used 32 vCPU-minutes."]}}